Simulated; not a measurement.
{"formula": "Pd3Ag5", "space_group": "Cmmm", "property": "orbital make-up of the electronic states", "method": {"name": "r²SCAN, with Löwdin's projections of the states", "program": "our DFT code", "known_error": "In our tests on 61 crystals, our DFT code and VASP agreed within 0.05 eV on a centre and 1 point on a share nine times in ten, but another choice of orbitals often changes a share by 10 to 60% of itself, and typically moves a centre by 0.1 eV, or by 0.3 for an early metal's d and 0.7 for a metal's p."}, "notes": ["Our DFT code projects the states on free atoms' orbitals, made orthogonal by Löwdin's method, and our own script averages over energy, so counts and shares are approximate.", "A shell's centre is the mean energy of the middle 80% of its filled states, over all its element's atoms, and its marks are the means around their 10% and 90% points. Its count includes its share of the bonds, so a formally empty shell has one too.", "Energies are from the Fermi level, and states are counted down to −12 eV. A shell may have gaps between its marks, so its centre is a mean and needn't be a level. Weight in a distant band can pull a mark far out, and the centre too.", "Densities of states are of both spins, and are converged to about 5%, except beside narrow peaks and in dips. Those at the Fermi level are averaged over about 0.1 eV, so beside a steep edge they take in its tail."], "caution": "Some of these results are doubtful; see the notes after them.", "values": {"filled_shells": {"Pd 4d": {"electrons_per_atom": 9.5, "centre_eV": -1.95, "lower_mark_eV": -4.4, "upper_mark_eV": -0.8}, "Ag 4d": {"electrons_per_atom": 9.9, "centre_eV": -4.42, "lower_mark_eV": -5.7, "upper_mark_eV": -2.5}}, "states_at_the_fermi_level_per_eV_per_atom": 0.28, "mean_states_per_eV_per_atom_in_ranges_from_the_fermi_level": {"−1.5 to 0 eV": 1.14, "−0.3 to 0 eV": 0.36, "0 to 0.3 eV": 0.28, "0 to 1.5 eV": 0.24}, "shares_at_the_fermi_level_percent": {"Pd 4d": 35, "Ag 4d": 11, "the rest": 54}, "states_at_the_fermi_level_per_eV_per_atom_of_its_element": {"Pd 4d": 0.26, "Ag 4d": 0.051}}, "structure": {"cell": {"a": 7.892, "b": 8.112, "c": 4.071}, "sites": [["Pd", "2a", 0, 0, 0], ["Pd", "4j", 0, 0.2511, 0.5], ["Ag", "2b", 0.5, 0, 0], ["Ag", "4e", 0.25, 0.25, 0], ["Ag", "4h", 0.2458, 0, 0.5]], "relaxed_in": "r²SCAN", "starting_structure": "a calculated one from the Alexandria database"}, "ground_state": {"method": "r²SCAN", "program": "our DFT code", "energy_above_hull_meV_per_atom": 4, "magnetic_order": "none"}, "notes_on_the_results": {"notes": ["Within 1.5 eV of the Fermi level the density of states, per eV and atom and averaged over about 0.1 eV, is highest (2.21) at the lower end of that range. Within 1.5 eV of the Fermi level it is lowest (0.19) at +1.15 eV.", "The rest of the states lies in shells that aren't named, such as most elements' outer s, or in no orbital, as between the atoms. At the Fermi level it is so large that the named shells are a poor description. Most metals' empty p shells aren't projected on, so their neighbours' counts and shares take in part of that weight."]}, "run_times": {"this_property": ["Our DFT code, r²SCAN single point with density of states (8 atoms, 441 k-points, 2,304-point k-mesh for the density of states): 21 s on 16 vCPUs (AMD EPYC)."]}}